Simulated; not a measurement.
{"formula": "Sb2Se3", "space_group": "C2/m", "property": "point defect", "of": {"defect": "Sb on Se's site", "site": ["Se", "4i", 0.4689, 0, 0.7088]}, "method": {"name": "HSE06 supercell at one k-point, with the atoms held where r²SCAN+rVV10 left them after a search in PBEsol, and corrected for its size", "program": "VASP 6.6.1, with our DFT code for the band gap and the permittivities, and pydefect 0.10.1 for the correction", "known_error": "This sort of defect wasn't checked systematically, but donors' levels deeper than 0.1 eV were 0.3 eV from measured ones on average, and anion vacancies' 0.5 eV."}, "notes": ["Only the nearest neighbours are listed, so longer bonds may be left out.", "The remaining notes are on the crystal's structure and ground state.", "Without spin–orbit coupling, a narrow gap in r²SCAN+rVV10 of a compound of Sb, Te, Hg or Tl can be too wide as well as too narrow."], "caution": "Some of these results are doubtful; see the notes after them.", "structure": {"cell": {"a": 14.096, "b": 4, "c": 9.913, "beta": 96.68}, "sites": [["Sb", "4i", 0.1142, 0, 0.4524], ["Sb", "4i", 0.3044, 0, 0.8632], ["Se", "4i", 0.1245, 0, 0.9616], ["Se", "4i", 0.2761, 0, 0.3452], ["Se", "4i", 0.4689, 0, 0.7088]], "relaxed_in": "r²SCAN+rVV10", "starting_structure": "a guess, made by putting other elements into another crystal's structure, and relaxing or resizing it with learned potentials"}, "values": {"host_band_gap_eV": 0.83}, "ground_state": {"method": "r²SCAN+rVV10", "program": "our DFT code", "energy_above_hull_meV_per_atom": 16, "magnetic_order": "none"}, "notes_on_the_results": {"notes": ["Charges from +1 to −1 were calculated, in a supercell of 50 atoms whose images lie 9.9 Å apart. There, at one mean-value k-point, away from Γ, VASP relaxed eleven defect structures with PBEsol, and then, with r²SCAN+rVV10, the best at each charge that the defect held. A relaxation stops, often at its first step in the second functional, once it is predicted to gain under 4 meV more in the first or 8 meV in the second, and that gain is counted. One that runs out of steps may have up to 50 meV left. The size correction (after Kumagai and Oba) uses a static permittivity of 19 to 121 by axis. Of three sites it is on the one that is lowest at a charge of −1, by 0.13 and 0.20 eV in PBEsol. Its other charges were started only there, and on another site its levels may differ.", "VASP then ran HSE06 on three of the defect's structures and on the perfect cell, with the atoms held. Those are the states that were stable in r²SCAN or might become so, and the hybrid hasn't tested any other charge. The valence-band top is the perfect cell's highest level, moved by r²SCAN's step from its k-point to the true top, and the gap of 0.8 eV is HSE06's by our DFT code. These values leave out spin–orbit coupling, which narrows the ground state's gap by 0.07 eV.", "A carrier is widely spread in the hybrid. In so small a cell its exchange with itself and the size correction then make its level too deep, so that isn't settled.", "A charge of +1 isn't counted, since its last carriers are probably the band's own, which only so small a cell holds near the defect.", "As the Fermi level rises through the gap, the defect's charge seems to go from +1 to −1. (+1/−1) isn't settled, and came out 0.13 eV above the valence-band top and 0.70 eV below the conduction-band bottom. It takes more than one electron at once, but there the charge 0 lies 0.03 eV higher, so near that a negative U isn't shown.", "Counting from the valence-band top, the study from r²SCAN+rVV10's energies, in the same gap, has (0/−1) shallow, under 0.01 eV from the valence-band top by a hydrogen-like model.", "At a charge of −1, it has 3 Sb at 2.88 to 2.93 Å and 3 Se at 3.38 to 3.44 Å, where Se had 3 Sb at 2.74 to 2.92 Å, and lies 0.5 Å off the site. At a charge of +1, it has 3 Sb at 2.92 to 3.24 Å and 3 Se at 3.11 to 3.26 Å, where Se had 3 Sb at 2.74 to 2.92 Å, and lies 0.6 Å off the site.", "At a charge of +1 a carrier has a wide orbital, which in so small a cell gains up to 0.09 eV too much by exchange with itself, so it may be bound that much less.", "The remaining notes are on the crystal's structure and ground state.", "The crystal lies 16 meV per atom above another structure of this formula, a measured one (COD 1537807) in space group Pnma, whose strongest bonds, judged by their lengths, form chains."]}, "run_times": {"this_property": ["Our DFT code, r²SCAN single point, 2 runs (10 atoms): 9 s (40 k-points) and 14 s (144 k-points) on 4 vCPUs (AMD EPYC).", "Our DFT code, r²SCAN single point with band energies (10 atoms, 96 k-points, bands at 141 k-points): 16 s on 16 vCPUs (AMD EPYC).", "Our DFT code, r²SCAN single point with band energies, 4 runs (10 atoms): from 12 s (96 k-points, bands at 10 k-points) to 18 s (96 k-points, bands at 39 k-points) on 4 vCPUs (AMD EPYC), summing to 61 s.", "Our DFT code, HSE06 single point with band energies (10 atoms, 60 k-points, bands at 7 k-points): 3.3 min on 16 vCPUs (AMD EPYC).", "Our DFT code, r²SCAN DFPT Γ-point phonons, permittivity and Born charges with their ground state (10 atoms, 144 k-points, further k-points of its own for the field's response): 2.8 min on 16 vCPUs (AMD EPYC).", "pydefect, finite-size charge corrections, 12 runs: 2 to 4 s each on 4 vCPUs, summing to 30 s.", "Its runs, timed or not, include those on the perfect crystal, and the semilocal search for the defect's structures."]}}